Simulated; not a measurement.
{"formula": "Y2Pd2Bi", "space_group": "P4/mbm", "property": "orbital make-up of the electronic states", "method": {"name": "r²SCAN, with Löwdin's projections of the states", "program": "our DFT code", "known_error": "In our tests on 61 crystals, our DFT code and VASP agreed within 0.05 eV on a centre and 1 point on a share nine times in ten, but another choice of orbitals often changes a share by 10 to 60% of itself, and typically moves a centre by 0.1 eV, or by 0.3 for an early metal's d and 0.7 for a metal's p."}, "notes": ["Our DFT code projects the states on free atoms' orbitals, made orthogonal by Löwdin's method, and our own script averages over energy, so counts and shares are approximate.", "A shell's centre is the mean energy of the middle 80% of its filled states, over all its element's atoms, and its marks are the means around their 10% and 90% points. Its count includes its share of the bonds, so a formally empty shell has one too.", "Energies are from the Fermi level, and states are counted down to −12 eV, or −17 for Y 4d, Bi 6s and Bi 6p. A shell may have gaps between its marks, so its centre is a mean and needn't be a level. Weight in a distant band can pull a mark far out, and the centre too.", "Densities of states are of both spins, and are converged to about 5%, except beside narrow peaks and in dips. Those at the Fermi level are averaged over about 0.1 eV, so beside a steep edge they take in its tail.", "The rest of the states lies in shells that aren't named, such as most elements' outer s, or in no orbital, as between the atoms. Most metals' empty p shells aren't projected on, so their neighbours' counts and shares take in part of that weight.", "The d shell of Y is wide enough to take in part of the neighbours' states, so its weight in the filled states and at the Fermi level can be too high.", "These states are calculated without spin–orbit coupling, which would split Bi 6p."], "values": {"filled_shells": {"Y 4d": {"electrons_per_atom": 2.0, "centre_eV": -2.56, "lower_mark_eV": -5.4, "upper_mark_eV": -0.3}, "Pd 4d": {"electrons_per_atom": 9.3, "centre_eV": -3.34, "lower_mark_eV": -4.3, "upper_mark_eV": -2.2}, "Bi 6s": {"electrons_per_atom": 1.7, "centre_eV": -11.44, "lower_mark_eV": -12.0, "upper_mark_eV": -6.9}, "Bi 6p": {"electrons_per_atom": 3.5, "centre_eV": -3.16, "lower_mark_eV": -5.0, "upper_mark_eV": -0.8}}, "states_at_the_fermi_level_per_eV_per_atom": 0.62, "mean_states_per_eV_per_atom_in_ranges_from_the_fermi_level": {"−1.5 to 0 eV": 0.45, "−0.3 to 0 eV": 0.54, "0 to 0.3 eV": 0.51, "0 to 1.5 eV": 0.53}, "shares_at_the_fermi_level_percent": {"Y 4d": 52, "Bi 6p": 16, "Pd 4d": 10, "Bi 6s": 1, "the rest": 21}, "states_at_the_fermi_level_per_eV_per_atom_of_its_element": {"Y 4d": 0.8, "Pd 4d": 0.15, "Bi 6s": 0.043, "Bi 6p": 0.48}}, "structure": {"cell": {"a": 7.838, "c": 3.697}, "sites": [["Y", "4g", 0.1713, 0.6713, 0], ["Pd", "4h", 0.376, 0.876, 0.5], ["Bi", "2b", 0, 0, 0.5]], "relaxed_in": "r²SCAN", "starting_structure": "a calculated one from the Alexandria database"}, "ground_state": {"method": "r²SCAN", "program": "our DFT code", "energy_above_hull_meV_per_atom": 82, "magnetic_order": "none"}, "notes_on_the_results": {"notes": ["Within 1.5 eV of the Fermi level the density of states, per eV and atom and averaged over about 0.1 eV, is highest (0.81) at the upper end of that range. Within 1.5 eV of the Fermi level it is lowest (0.27) at −0.70 eV."]}, "run_times": {"this_property": ["Our DFT code, r²SCAN single point with density of states (10 atoms, 250 k-points, 1,458-point k-mesh for the density of states): 20 s on 16 vCPUs (AMD EPYC)."]}}